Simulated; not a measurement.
{"formula": "Mg7Si8O22F2", "space_group": "Pnnm", "property": "effective masses", "method": {"name": "r²SCAN without spin–orbit coupling or phonons, as the bare bands' conductivity masses, averaged over each edge's carriers at 300 K", "program": "The DFT code and BoltzTraP2 26.3.1", "known_error": "We have no test on bands as narrow as its holes', whose masses depend strongly on the functional, and whose real carriers often hop as small polarons, while in our tests the electrons' masses of 12 semiconductors were 8% off HSE06's."}, "notes": ["A carrier's mass is the harmonic mean over directions.", "The distance to the next band is the least at one k-point, among the states within 0.1 eV of the edge.", "The remaining notes are on the crystal's structure and ground state.", "The gap in r²SCAN is typically 20 to 30% too narrow, by our tests."], "values": {"electron_mass_mₑ": 0.48, "electron_masses_by_direction_mₑ": {"along a": 0.46, "along c": 0.49, "along b": 0.49}, "electron_density_of_states_mass_mₑ": 0.48, "effective_density_of_conduction_states_at_300_K_per_cm3": 8.3e+18, "conduction_bottom_at": "Γ", "distance_to_the_next_conduction_band_eV": 0.38, "hole_mass_mₑ": 5.7, "hole_masses_by_direction_mₑ": {"along a": 2.3, "along c": 17, "along b": 35}, "hole_density_of_states_mass_mₑ": 5.5, "effective_density_of_valence_states_at_300_K_per_cm3": 3.3e+20, "valence_top_at": "Γ", "distance_to_the_next_valence_band_eV": 0.0}, "structure": {"cell": {"a": 5.303, "b": 9.352, "c": 17.848}, "sites": [["Mg", "2a", 0, 0, 0], ["Mg", "4e", 0, 0, 0.1773], ["Mg", "4f", 0, 0.5, 0.2408], ["Mg", "4f", 0, 0.5, 0.4117], ["Si", "8h", 0.1723, 0.2062, 0.3287], ["Si", "8h", 0.1754, 0.2862, 0.0845], ["O", "4g", 0.1453, 0.3453, 0], ["O", "8h", 0.0556, 0.65, 0.1352], ["O", "8h", 0.0639, 0.8448, 0.3803], ["O", "8h", 0.1672, 0.1131, 0.0853], ["O", "8h", 0.1702, 0.3802, 0.3259], ["O", "8h", 0.1824, 0.1218, 0.2511], ["F", "4g", 0.3357, 0.8963, 0]], "relaxed_in": "r²SCAN", "starting_structure": "a calculated one from the Alexandria database"}, "ground_state": {"method": "r²SCAN", "program": "dft", "energy_above_hull_meV_per_atom": 0, "magnetic_order": "none"}, "run_times": {"this_property": ["r²SCAN single point with band energies, 6 runs (78 atoms, 12 k-points): from 22 s (bands at 22 k-points) to 3.0 min (bands at 320 k-points) on 16 vCPUs (AMD EPYC), summing to 7.7 min.", "BoltzTraP2, band interpolation and Boltzmann transport (78 atoms, 12 bands, 201 irreducible k-points): 5 s on 4 vCPUs (AMD EPYC).", "Together these used 2.1 vCPU-hours."]}}